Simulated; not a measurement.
{"formula": "InAs", "space_group": "P6_3mc", "property": "point defect", "of": {"defect": "As vacancy"}, "method": {"name": "DD-RSH-CAM supercell at one k-point, with the atoms held where r²SCAN+rVV10 left them after a search in PBEsol, and corrected for its size", "program": "VASP 6.6.1, with our DFT code for the band gap and the permittivities, and pydefect 0.10.1 for the correction", "known_error": "Seven anion vacancies' levels were 0.2 eV from measured ones on average."}, "notes": ["Those differ slightly, which adds to the error of any difference between the runs, and can by itself fail a check.", "A shallow level's depth isn't the hybrid's own, since the model takes its mass and permittivity from the study in r²SCAN."], "caution": "Some of these results are doubtful; see the notes after them.", "values": {"host_band_gap_eV": 0.56, "stable_charges": [1, 0], "transition_levels": [{"charges": "+1/0", "above_valence_band_eV": 0.56, "below_conduction_band_eV": 0.0, "kind": "shallow donor"}]}, "structure": {"cell": {"a": 4.291, "c": 7.054}, "sites": [["In", "2b", "1/3", "2/3", 0], ["As", "2b", "1/3", "2/3", 0.3743]], "relaxed_in": "r²SCAN+rVV10", "starting_structure": "a calculated one from the Open Quantum Materials Database"}, "ground_state": {"method": "r²SCAN+rVV10", "program": "our DFT code", "energy_above_hull_meV_per_atom": 7, "magnetic_order": "none"}, "notes_on_the_results": {"notes": ["Charges from +3 to −3 were calculated, in a supercell of 48 atoms whose images lie 11.1 Å apart. There, at one mean-value k-point, away from Γ, VASP relaxed 21 defect structures with PBEsol, and then, with r²SCAN+rVV10, the best at each charge that the defect held. A relaxation stops, often at its first step in the second functional, once it is predicted to gain under 4 meV more in the first or 8 meV in the second, and that gain is counted. One that runs out of steps may have up to 50 meV left. The size correction (after Kumagai and Oba) uses a static permittivity of 13.1 to 14.5 by axis, from our DFT code's perturbation theory with r²SCAN. That functional gives this crystal a direct gap of only 0.21 eV, so the permittivity is a rough one, from a coarse k-mesh that avoids the points of high symmetry.", "VASP then ran DD-RSH-CAM on five of the defect's structures and on the perfect cell, with the atoms held. Those are the states that were stable in r²SCAN or might become so, and the hybrid hasn't tested any other charge. The valence-band top is the perfect cell's highest level, moved by r²SCAN's step from its k-point to the true top, and the gap of 0.6 eV is DD-RSH-CAM's by our DFT code. DD-RSH-CAM's share of exact exchange falls from 100% at short range to 8% at long range, which is the inverse of the crystal's electronic permittivity, and is half way between at 0.4 Å.", "As the Fermi level rises through the gap, the defect's charge goes from +1 to 0. (+1/0) is shallow: no deeper state of its electron was found, and a hydrogen-like model with a calculated band mass of 0.049 free-electron masses binds it by under 0.01 eV. No negative state was found to be stable in the gap (though the crossing (+1/−1) lies only 0.16 eV inside the conduction band).", "Counting from the valence-band top, the study from r²SCAN+rVV10's energies, in HSE06's gap of 0.5 eV, has (+1/0) shallow, under 0.01 eV from the conduction-band bottom by a hydrogen-like model.", "At a charge of +1, its 4 nearest In (at first 2.63 Å away) move by up to 0.4 Å outwards and 0.5 Å inwards.", "With so narrow a gap in r²SCAN the bands are far from parabolic, so the band mass is rough, and so is a shallow level's depth.", "The remaining notes are on the crystal's structure and ground state.", "The crystal lies 7 meV per atom above another structure of this formula, a measured one (COD 1537448) in space group F-43m.", "In r²SCAN+rVV10, a gap as narrow as this crystal's is often half the real one, or less."]}, "run_times": {"this_property": ["Our DFT code, r²SCAN DFPT permittivity and Born charges with their ground state (4 atoms, 486 k-points, 1,568-point k-mesh for the density and further k-points of its own for the field's response): 95 s on 4 vCPUs (AMD EPYC).", "Our DFT code, RPA@r²SCAN dielectric matrix at one q-point with its ground state (4 atoms, 2×2×2 k-mesh, 1,010 empty bands, 150 eV screening cutoff): 9 s on 16 vCPUs (AMD EPYC).", "Our DFT code, DD-RSH-CAM single point (4 atoms, 196 k-points): 25 s on 16 vCPUs (AMD EPYC).", "Our DFT code, DD-RSH-CAM's screened stand-in single point with band energies (4 atoms, 196 k-points, bands at 3 k-points): 36 s on 16 vCPUs (AMD EPYC).", "Our DFT code, r²SCAN single point, 2 runs (4 atoms): 6 s (108 k-points) and 10 s (486 k-points) on 4 vCPUs (Intel Xeon).", "Our DFT code, r²SCAN single point with band energies, 3 runs (4 atoms): from 6 s (245 k-points, bands at 3 k-points) to 14 s (245 k-points, bands at 112 k-points) on 4 vCPUs, summing to 28 s.", "Our DFT code, HSE06 single point (4 atoms, 196 k-points): 16 s on 16 vCPUs (AMD EPYC).", "Our DFT code, HSE06 single point with band energies (4 atoms, 196 k-points, bands at 3 k-points): 43 s on 16 vCPUs (AMD EPYC).", "Our DFT code, r²SCAN DFPT permittivity and Born charges with their ground state (4 atoms, 75 k-points): 95 s on 4 vCPUs (AMD EPYC).", "Our DFT code, r²SCAN DFPT Γ-point phonons with their ground state (4 atoms, 75 k-points): 3.8 min on 4 vCPUs (AMD EPYC).", "pydefect, finite-size charge corrections, 28 runs: 2 to 4 s each on 4 vCPUs, summing to 70 s.", "Its runs, timed or not, include those on the perfect crystal, and the semilocal search for the defect's structures."]}}